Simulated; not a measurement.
{"formula": "NaIn5I6", "space_group": "C2/m", "property": "orbital make-up of the electronic states", "method": {"name": "r²SCAN+rVV10, with Löwdin's projections of the states", "program": "our DFT code", "known_error": "In our tests on 61 crystals, our DFT code and VASP agreed within 0.05 eV on a centre and 1 point on a share nine times in ten, but another choice of orbitals often changes a share by 10 to 60% of itself, and typically moves a centre by 0.1 eV, or by 0.3 for an early metal's d and 0.7 for a metal's p."}, "notes": ["Our DFT code projects the states on free atoms' orbitals, made orthogonal by Löwdin's method, and our own script averages over energy, so counts and shares are approximate.", "A shell's centre is the mean energy of the middle 80% of its filled states, over all its element's atoms, and its marks are the means around their 10% and 90% points. Its count includes its share of the bonds, so a formally empty shell has one too.", "Energies are from the valence-band top, and states are counted down to −17 eV. A shell may have gaps between its marks, so its centre is a mean and needn't be a level. Weight in a distant band can pull a mark far out, and the centre too.", "The shares of the highest filled and the lowest empty state are means over any states that are degenerate with them. Those within 0.3 eV can differ, since a flatter band nearby can outweigh that state.", "The rest of the states lies in shells that aren't named, such as most elements' outer s, or in no orbital, as between the atoms. Most metals' empty p shells aren't projected on, so their neighbours' counts and shares take in part of that weight.", "These states are calculated without spin–orbit coupling, which would split I 5p and In 5p.", "The remaining notes are on the crystal's structure and ground state.", "The gap of a halide in r²SCAN+rVV10 is typically 25 to 35% too narrow, by our tests."], "values": {"filled_shells": {"In 5s": {"electrons_per_atom": 1.9, "centre_eV": -3.27, "lower_mark_eV": -5.2, "upper_mark_eV": -0.6}, "In 5p": {"electrons_per_atom": 1.0, "centre_eV": null, "lower_mark_eV": null, "upper_mark_eV": -1.5}, "I 5p": {"electrons_per_atom": 5.3, "centre_eV": -2.7, "lower_mark_eV": -4.5, "upper_mark_eV": -1.2}}, "shares_within_0.3_eV_of_the_valence_band_top_percent": {"I 5p": 48, "In 5s": 43, "In 5p": 6, "the rest": 2}, "shares_within_0.3_eV_of_the_conduction_band_bottom_percent": {"In 5p": 79, "I 5p": 5, "In 5s": 1, "the rest": 15}, "shares_of_the_highest_filled_state_percent": {"I 5p": 50, "In 5s": 43, "In 5p": 4, "the rest": 3}, "shares_of_the_lowest_empty_state_percent": {"In 5p": 82, "I 5p": 3, "the rest": 16}}, "structure": {"cell": {"a": 8.425, "b": 14.239, "c": 8.345, "beta": 108.82}, "sites": [["Na", "2a", 0, 0, 0], ["In", "2d", 0, 0.5, 0.5], ["In", "4g", 0, 0.3354, 0], ["In", "4h", 0, 0.1713, 0.5], ["I", "4i", 0.2297, 0, 0.7447], ["I", "8j", 0.2332, 0.158, 0.2333]], "relaxed_in": "r²SCAN+rVV10", "starting_structure": "a calculated one from the Alexandria database"}, "ground_state": {"method": "r²SCAN+rVV10", "program": "our DFT code", "energy_above_hull_meV_per_atom": 57, "magnetic_order": "none"}, "notes_on_the_results": {"notes": ["Part of In 5p lies far down, among the s bands, which pull its lower mark down to −12.8 eV, and can pull its centre too, which comes out at −4.18 eV, so neither is given as a value."]}, "run_times": {"this_property": ["Our DFT code, r²SCAN+rVV10 single point with density of states (12 atoms, 4×4×4 k-mesh, 448-point k-mesh for the density of states): 46 s on 16 vCPUs (Intel Xeon)."]}}